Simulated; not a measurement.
{"material": "amorphous SiO₂/largely crystalline HfO₂ with an oxide layer of 75% Ba and 25% Pb", "family": "dipole layers between amorphous silica and largely crystalline hafnia", "design": {"dopant": "Pb", "codopant": "Ba", "share": 75}, "added_cations_1e14_per_cm2": {"Ba": 5.44, "Pb": 1.81}, "method": "Learned potentials made this structure. NEP89 quenched the two films, and PET-MAD relaxed them, and then, with every mass set to 25 u, melted the middle of the stack at 5000 K, held it at 3200 K for 4.5 ps, cooled it to 1400 K in 9 ps and then to 100 K, and relaxed it. r²SCAN at 500 eV (PAW, Γ point, dipole correction) then relaxed it for up to 12 steps, towards 0.12 eV/Å. Atoms tagged 0 stayed where the potentials put them, and those tagged 2 moved as one body. The undoped stacks' and crystalline oxides' values were calculated beforehand in the DFT code, with the same PAW files. A threshold shift is the vacuum step of a blank, which is the same stack with a layer of HfO₂, less this stack's.", "check_against_measurements": "This method missed its check: for six elements, differences between mean shifts were 0.32 V off, where 0.25 was allowed and predicting no change gives 0.44. That supports a large change's direction, and not its size. The other quantities are unchecked. No measured shift was compared for Ba. No measured shift was compared for Pb.", "limits": "There is no silicon channel, gate metal or fixed charge, and the layer was put at the interface by hand. The potentials have no explicit long-range electrostatics. PET-MAD's energies favour large dipoles more than r²SCAN's do, so it probably exaggerates differences between layers. The slab's free faces can set its gap. The melt's height is fixed by an assumed volume for each oxide, which the added thickness mostly repeats.", "note": "This is one small glass. Its step scatters from glass to glass by 0.6 to 1.2 V, depending on the layer, so only the mean of many is a prediction. A state's shares are as the DFT code divides it among the atoms, and another division would give other shares.", "zero_of_the_shifts": "The blank only adds HfO₂ to HfO₂, which should shift nothing, yet its vacuum step lies 0.26 ± 0.05 V from that of the stack with no layer, for an unknown cause. So the zero of these shifts is unsure by about that much, and those from the blank were mostly more negative than the measured ones.", "threshold_shift_of_all_cells_V": {"mean": -1.368, "standard_error": 0.085, "cells": 128, "mean_from_the_stack_with_no_layer": -1.103}, "r2SCAN": {"vacuum_step_hafnia_less_silica_eV": -1.157, "slab_gap_eV": 3.771, "highest_filled_state_shares": {"O": 0.82, "Si": 0.03, "Hf": 0.01, "Ba": 0.02, "Pb": 0.12}, "lowest_empty_state_shares": {"O": 0.38, "Si": 0.02, "Hf": 0.02, "Ba": 0.13, "Pb": 0.45}, "threshold_shift_V": 0.13, "largest_force_left_eV_per_angstrom": 0.101, "dopants": {"Ba": {"effective_coordination_number": 5.51, "oxygen_bond_angstrom": 2.709, "share_of_its_oxygens_on_Si": 0.4, "share_of_its_oxygens_on_Hf": 0.67}, "Pb": {"effective_coordination_number": 3.05, "oxygen_bond_angstrom": 2.259, "share_of_its_oxygens_on_Si": 0.43, "share_of_its_oxygens_on_Hf": 0.57}}, "Si_O_Si_bridges": 44, "oxygens_on_one_Si": 8, "O_O_bonds": 0}, "structure_from_the_learned_potentials": {"cell_angstrom": [10.5, 10.5, 30.0], "elements": "O Si O Si O O O O O O Si O Si O O O O Si O Si O O O Si O O Si O O O O Si Si Si O O Si O Si O O O O O O O Si Si Si O Si O Si Si O Si O O O O Si O Si Si O O O O O O Si O O Hf O O O O O O O Hf O O Hf O O Hf Hf Hf Hf O O O O O Hf O O O O O Hf O Hf Hf Hf O Hf O Hf Hf O O O Hf O Hf Hf O O O O Hf O O O O O O Hf O O Hf O O Hf O O Hf Hf O O O O Ba Pb O O Pb O O Ba O Ba Ba Ba O Ba O", "tags": "1000110001011011010110111001100111110001110011100010011110000100000001001121121222111222111222112121122121211221121121122122122221122211211222111111111111111111", "positions_angstrom": [[1.582, 3.255, 10.308], [8.499, 0.38, 6.598], [6.005, 5.307, 8.19], [9.253, 5.872, 7.133], [4.716, 0.761, 11.937], [6.953, 3.861, 10.121], [2.183, 1.842, 8.379], [8.112, 10.235, 8.041], [0.698, 2.908, 6.459], [6.234, 8.859, 9.186], [9.8, 2.844, 7.306], [10.154, 6.431, 10.841], [1.008, 1.948, 9.473], [5.594, 0.103, 7.572], [3.223, 7.11, 12.486], [8.616, 2.491, 11.593], [1.512, 9.627, 8.048], [6.309, 8.011, 10.533], [10.091, 1.973, 8.642], [9.244, 7.413, 9.936], [4.323, 3.82, 9.947], [7.318, 10.379, 5.586], [6.684, 0.695, 10.156], [2.883, 4.22, 10.596], [6.271, 9.077, 11.789], [7.854, 5.862, 6.301], [1.434, 7.113, 6.284], [9.498, 0.082, 12.157], [2.859, 8.326, 10.004], [1.994, 0.681, 6.018], [9.397, 4.352, 7.672], [0.136, 9.898, 11.209], [8.69, 1.341, 12.721], [1.811, 4.405, 13.527], [1.222, 9.343, 12.214], [2.71, 5.771, 10.249], [5.011, 2.874, 6.383], [5.503, 6.865, 6.083], [4.252, 7.87, 6.091], [7.752, 7.302, 10.592], [5.078, 6.971, 10.649], [0.89, 0.712, 10.498], [9.069, 6.907, 8.397], [4.816, 9.271, 5.375], [9.896, 8.911, 10.132], [2.512, 5.25, 14.712], [7.553, 3.737, 11.639], [2.5, 8.381, 8.439], [2.096, 2.129, 6.774], [8.59, 2.023, 6.576], [3.435, 7.089, 10.928], [5.71, 4.23, 5.802], [5.738, 3.947, 9.067], [9.693, 5.971, 12.35], [8.422, 5.004, 12.139], [6.148, 0.233, 11.662], [0.533, 5.153, 12.885], [1.685, 7.072, 7.903], [0.053, 6.23, 6.165], [9.991, 10.393, 6.292], [1.025, 9.971, 6.518], [6.418, 3.518, 12.743], [6.66, 10.376, 8.754], [6.28, 5.552, 6.589], [3.852, 8.416, 7.558], [5.303, 1.534, 5.501], [3.381, 3.003, 6.349], [5.571, 2.79, 7.928], [1.128, 8.597, 5.689], [1.396, 2.979, 14.207], [5.718, 0.02, 5.949], [2.946, 6.941, 5.598], [4.248, 2.444, 20.162], [9.657, 6.402, 17.124], [6.356, 9.225, 22.805], [0.77, 7.53, 16.911], [1.054, 5.178, 21.015], [6.353, 3.978, 22.806], [6.602, 10.064, 16.699], [8.106, 3.652, 24.617], [8.105, 8.904, 24.618], [4.603, 5.093, 23.1], [9.851, 5.232, 18.723], [1.624, 10.276, 19.92], [7.934, 9.302, 18.154], [9.854, 9.226, 22.802], [1.112, 1.21, 24.565], [8.104, 10.341, 23.092], [10.133, 3.057, 15.675], [3.435, 9.401, 19.79], [5.799, 1.136, 20.121], [9.857, 1.252, 22.611], [4.606, 1.21, 24.564], [2.852, 3.979, 22.807], [5.956, 5.684, 18.683], [8.608, 2.56, 16.797], [4.606, 10.34, 23.093], [4.638, 10.283, 21.102], [1.103, 3.65, 24.625], [6.945, 8.274, 19.537], [1.206, 2.711, 16.839], [6.355, 6.502, 22.615], [2.854, 7.756, 24.196], [8.089, 5.696, 20.908], [2.854, 2.503, 24.192], [4.534, 9.866, 16.739], [9.855, 2.506, 24.193], [1.591, 7.6, 19.865], [0.744, 8.978, 18.46], [1.1, 8.903, 24.619], [1.104, 5.091, 23.099], [9.923, 6.312, 20.362], [2.993, 4.894, 19.012], [2.857, 1.256, 22.605], [7.61, 0.383, 19.545], [6.261, 6.661, 20.351], [4.6, 3.65, 24.621], [4.922, 4.009, 19.063], [3.05, 2.752, 15.921], [9.858, 3.975, 22.806], [8.098, 1.213, 24.562], [4.701, 5.199, 20.99], [1.111, 6.463, 24.569], [1.103, 10.342, 23.092], [4.764, 0.086, 18.685], [2.859, 6.506, 22.612], [2.853, 9.231, 22.81], [9.854, 6.502, 22.615], [8.106, 6.462, 24.57], [9.784, 10.15, 17.862], [2.846, 6.163, 20.505], [6.353, 1.253, 22.606], [4.606, 8.9, 24.618], [6.356, 7.754, 24.197], [3.659, 0.851, 15.748], [6.613, 2.838, 19.239], [9.855, 7.758, 24.194], [9.602, 7.88, 19.112], [4.277, 7.607, 20.122], [6.353, 2.505, 24.19], [8.107, 5.092, 23.097], [4.605, 6.46, 24.574], [2.886, 9.054, 17.802], [4.36, 3.471, 17.188], [4.275, 3.163, 14.435], [1.785, 2.532, 20.196], [8.777, 2.351, 18.967], [2.925, 4.098, 12.273], [9.145, 1.929, 14.152], [4.903, 5.022, 13.496], [7.169, 0.695, 12.908], [4.645, 8.276, 15.636], [3.386, 6.449, 16.924], [8.206, 7.694, 16.762], [7.151, 8.302, 14.484], [2.59, 1.013, 12.763], [1.375, 7.723, 14.081], [9.842, 4.996, 15.731], [6.537, 2.11, 15.259], [9.385, 7.163, 13.363]]}, "structure_after_r2SCAN": {"cell_angstrom": [10.5, 10.5, 30.0], "elements": "O Si O Si O O O O O O Si O Si O O O O Si O Si O O O Si O O Si O O O O Si Si Si O O Si O Si O O O O O O O Si Si Si O Si O Si Si O Si O O O O Si O Si Si O O O O O O Si O O Hf O O O O O O O Hf O O Hf O O Hf Hf Hf Hf O O O O O Hf O O O O O Hf O Hf Hf Hf O Hf O Hf Hf O O O Hf O Hf Hf O O O O Hf O O O O O O Hf O O Hf O O Hf O O Hf Hf O O O O Ba Pb O O Pb O O Ba O Ba Ba Ba O Ba O", "tags": "1000110001011011010110111001100111110001110011100010011110000100000001001121121222111222111222112121122121211221121121122122122221122211211222111111111111111111", "positions_angstrom": [[1.55, 3.238, 10.284], [8.499, 0.38, 6.598], [6.005, 5.307, 8.19], [9.253, 5.872, 7.133], [4.649, 0.71, 11.85], [6.954, 3.822, 10.109], [2.183, 1.842, 8.379], [8.112, 10.235, 8.041], [0.698, 2.908, 6.459], [6.253, 8.835, 9.126], [9.8, 2.844, 7.306], [10.097, 6.365, 10.845], [0.999, 1.922, 9.467], [5.594, 0.103, 7.572], [3.273, 7.057, 12.448], [8.597, 2.408, 11.595], [1.512, 9.627, 8.048], [6.273, 7.96, 10.453], [10.091, 1.973, 8.642], [9.223, 7.368, 9.94], [4.316, 3.832, 9.941], [7.318, 10.379, 5.586], [6.672, 0.673, 10.152], [2.854, 4.196, 10.578], [6.157, 9.016, 11.707], [7.854, 5.862, 6.301], [1.434, 7.113, 6.284], [9.415, -0.033, 12.051], [2.868, 8.307, 9.997], [1.994, 0.681, 6.018], [9.397, 4.352, 7.672], [0.107, 9.837, 11.149], [8.617, 1.202, 12.667], [1.716, 4.273, 13.481], [1.172, 9.264, 12.158], [2.662, 5.744, 10.227], [5.011, 2.874, 6.383], [5.503, 6.865, 6.083], [4.252, 7.87, 6.091], [7.727, 7.284, 10.59], [5.062, 6.901, 10.541], [0.86, 0.668, 10.465], [9.069, 6.907, 8.397], [4.816, 9.271, 5.375], [9.904, 8.847, 10.061], [2.433, 5.073, 14.678], [7.53, 3.649, 11.632], [2.5, 8.381, 8.439], [2.096, 2.129, 6.774], [8.59, 2.023, 6.576], [3.436, 7.041, 10.889], [5.71, 4.23, 5.802], [5.738, 3.947, 9.067], [9.643, 5.888, 12.352], [8.357, 4.934, 12.147], [6.076, 0.169, 11.613], [0.484, 5.055, 12.824], [1.685, 7.072, 7.903], [0.053, 6.23, 6.165], [9.991, 10.393, 6.292], [1.025, 9.971, 6.518], [6.379, 3.358, 12.702], [6.66, 10.376, 8.754], [6.28, 5.552, 6.589], [3.852, 8.416, 7.558], [5.303, 1.534, 5.501], [3.381, 3.003, 6.349], [5.571, 2.79, 7.928], [1.128, 8.597, 5.689], [1.281, 2.835, 14.121], [5.718, 0.02, 5.949], [2.946, 6.941, 5.598], [3.93, 2.031, 19.873], [9.394, 6.121, 16.843], [5.984, 8.864, 22.523], [0.522, 7.219, 16.668], [0.684, 4.84, 20.726], [5.981, 3.617, 22.525], [6.37, 9.816, 16.441], [7.734, 3.291, 24.336], [7.733, 8.542, 24.336], [4.231, 4.731, 22.818], [9.508, 4.934, 18.438], [1.338, 9.951, 19.607], [7.665, 9.002, 17.906], [9.482, 8.865, 22.52], [0.74, 0.848, 24.283], [7.732, 9.98, 22.81], [9.985, 2.766, 15.63], [3.139, 9.051, 19.491], [5.512, 0.763, 19.922], [9.485, 0.89, 22.329], [4.234, 0.848, 24.282], [2.48, 3.618, 22.525], [5.621, 5.362, 18.412], [8.454, 2.332, 16.768], [4.234, 9.979, 22.811], [4.297, 9.917, 20.83], [0.731, 3.289, 24.343], [6.643, 7.943, 19.265], [1.084, 2.363, 16.753], [5.983, 6.141, 22.333], [2.482, 7.395, 23.915], [7.733, 5.359, 20.618], [2.482, 2.142, 23.91], [4.293, 9.61, 16.476], [9.483, 2.144, 23.911], [1.29, 7.268, 19.583], [0.456, 8.659, 18.183], [0.728, 8.542, 24.337], [0.732, 4.729, 22.818], [9.563, 5.989, 20.078], [2.694, 4.503, 18.758], [2.485, 0.895, 22.323], [7.343, 0.069, 19.316], [5.925, 6.348, 20.075], [4.228, 3.289, 24.339], [4.649, 3.65, 18.91], [2.886, 2.482, 15.764], [9.486, 3.614, 22.524], [7.726, 0.852, 24.28], [4.355, 4.843, 20.723], [0.739, 6.101, 24.287], [0.731, 9.981, 22.81], [4.541, -0.294, 18.437], [2.487, 6.145, 22.331], [2.481, 8.869, 22.528], [9.482, 6.14, 22.333], [7.734, 6.1, 24.288], [9.504, 9.818, 17.544], [2.483, 5.799, 20.228], [5.981, 0.891, 22.324], [4.234, 8.538, 24.336], [5.984, 7.392, 23.915], [3.398, 0.568, 15.473], [6.357, 2.539, 19.204], [9.483, 7.397, 23.912], [9.303, 7.595, 18.861], [3.946, 7.232, 19.808], [5.981, 2.143, 23.908], [7.734, 4.73, 22.816], [4.233, 6.098, 24.292], [2.627, 8.76, 17.494], [4.256, 3.083, 17.012], [4.145, 2.922, 14.297], [1.463, 2.178, 19.796], [8.497, 2.088, 18.943], [2.864, 4.035, 12.242], [9.078, 1.681, 14.128], [4.842, 4.803, 13.468], [7.098, 0.574, 12.859], [4.429, 8.032, 15.385], [3.351, 6.194, 16.826], [7.908, 7.386, 16.518], [6.983, 8.109, 14.262], [2.526, 0.911, 12.687], [1.417, 7.652, 14.045], [9.652, 4.68, 15.513], [6.409, 1.879, 15.248], [9.362, 7.071, 13.377]]}, "run_times": ["melt and quench of 2 cells with the learned potential PET-MAD, 64 runs (160 atoms): 2,989 to 5,808 s each on 4 vCPUs (AMD EPYC, Intel Xeon).", "r²SCAN relaxation, 128 runs (160 atoms): 133 to 1,210 s each on 16 vCPUs (AMD EPYC, Intel Xeon).", "HSE06 single point, 4 runs (160 atoms): 426 to 1,100 s each on 16 vCPUs (AMD EPYC, Intel Xeon)."]}